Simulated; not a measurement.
{"formula": "HgZr2I4", "space_group": "C2/m", "property": "relaxed structure and formation energy", "method": {"name": "r²SCAN+rVV10", "program": "our DFT code"}, "notes": ["A learned potential took the relaxation's first steps, and DFT finished it. No distortion of lower symmetry was looked for, except any that an order of spins or orbitals brings, so the crystal may be unstable against one.", "The values with spin–orbit coupling rest on a further run, with no atom moved. All the others leave it out. In our tests on six compounds, our DFT code and VASP differed by 0.01 eV per atom on average in the coupling's effect on the formation energy.", "The hull is built from a list of measured and predicted phases of these elements, in the same method. Most of those were relaxed by a learned potential and then loosely by DFT, which in a few left the potential's cell as it was.", "In our tests the cohesive energies of 22 transition metals missed by 0.4 eV per atom on average, and a compound carries its elements' errors in proportion.", "A label such as I1 counts that element's sites, in the structure's order.", "Our list of phases has no other structure of this formula, so none was compared."], "caution": "Some of these results are doubtful; see the notes after them.", "values": {"formation_energy_eV_per_atom": -0.829, "energy_above_hull_meV_per_atom": 75, "cohesive_energy_eV_per_atom": 3.47, "band_gap_eV": 0.36, "gap_is_direct": false, "least_direct_gap_eV": 0.47, "density_g_per_cm3": 6.0, "volume_Å3_per_atom": 35.19, "magnetic_order": "none", "formation_energy_with_spin_orbit_eV_per_atom": -0.802, "band_gap_with_spin_orbit_eV": 0.35, "least_direct_gap_with_spin_orbit_eV": 0.47, "dimensions_of_bonding": 3, "is_polar": false, "nearest_neighbours_Å": {"Zr–I": 2.92, "Hg–I": 3.73}, "neighbours": {"Hg": "6 I (4 at 3.73 and 2 at 3.94 Å) and 2 Hg at 3.74 Å [2 more I at 4.66 Å]", "Zr": "6 I at 2.92 to 3.11 Å and 4 Zr (2 at 3.17 and 2 at 3.74 Å) [ZrI₆ octahedron, angles 78 to 115°]", "I1": "3 Zr (1 at 2.92 and 2 at 2.95 Å) and 1 Hg at 3.94 Å", "I2": "3 Zr (2 at 2.98 and 1 at 3.11 Å) and 2 Hg at 3.73 Å"}, "lowest_mixture_of_other_formulas": [{"formula": "ZrI2", "space_group": "Pmn2_1", "share_of_atoms": 0.429, "formation_energy_eV_per_atom": -1.048, "structure_is_from": "the Materials Project"}, {"formula": "ZrI3", "space_group": "Pmmn", "share_of_atoms": 0.381, "formation_energy_eV_per_atom": -1.113, "structure_is_from": "the Materials Project"}, {"formula": "ZrHg3", "space_group": "Pm-3m", "share_of_atoms": 0.191, "formation_energy_eV_per_atom": -0.165, "structure_is_from": "the Materials Project"}], "energy_above_that_mixture_meV_per_atom": 75}, "structure": {"cell": {"a": 19.229, "b": 3.74, "c": 6.851, "beta": 91.06}, "sites": [["Hg", "2a", 0, 0, 0], ["Zr", "4i", 0.2532, 0, 0.3136], ["I", "4i", 0.1344, 0, 0.5725], ["I", "4i", 0.334, 0, 0.9247]], "relaxed_in": "r²SCAN+rVV10", "before_relaxation": {"source": "a calculated one from the Alexandria database", "space_group": "C2/m", "cell": {"a": 22.046, "b": 3.763, "c": 6.909, "beta": 102.14}, "sites": [["Hg", "2a", 0, 0, 0], ["Zr", "4i", 0.2524, 0, 0.3137], ["I", "4i", 0.1477, 0, 0.5116], ["I", "4i", 0.3261, 0, 0.9723]]}}, "notes_on_the_results": {"notes": ["With a gap as narrow as this crystal's, r²SCAN+rVV10 can put the wrong valley lowest, as it does in Ge.", "The crystal's relaxation moved far from the starting structure.", "Through its 6 I, Hg shares edges with 2 Hg and 6 Zr, and corners with 6 Zr. Through its 6 I, Zr shares edges with 3 Hg and 6 Zr, and corners with 3 Hg.", "The crystal's strongest bonds, judged by their lengths, formed layers before its relaxation, and now form a three-dimensional network. A bond that joins them, Hg–I, has shortened from 4.24 to 3.73 Å.", "The formation energy is relative to solid Hg, ω-Zr (lower in r²SCAN+rVV10 than its usual form) and solid I₂.", "No lower state came from starting with parallel or opposed spins.", "The band gap is indirect, from a point near k = (0, 0.15, 0) to a point near k = (1, 0.13, −0.5). The least direct gap lies at a point near k = (0, 0.15, 0). Here k is in the reciprocal axes of the conventional cell.", "Spin–orbit coupling changes the gap by at most a third, and on average narrows the direct gaps by under a third of the least one, so the bands are taken not to be inverted by it.", "In r²SCAN+rVV10, a gap as narrow as this crystal's is often half the real one, or less."], "on_the_method": {"known_error": "On compounds with a large volume per atom in our tests, it missed measured formation enthalpies by 0.06 eV per atom and volumes by 1.7% on average. Its competing phases and elements may have used any of our builds. Put on one zero, their energies agreed within 0.13 meV per atom in nine of ten, but about one magnetic run in fifty ended in another state."}}, "run_times": {"relaxation_and_ground_state": ["The learned potential PET-MAD, first guess at the structure, which DFT may not use (7 atoms): 12 s on 4 vCPUs (AMD EPYC).", "Our DFT code, r²SCAN+rVV10 single point, 5 runs (7 atoms): from 9 s (60 k-points, light settings) to 22 s (160 k-points) on 4 vCPUs (Intel Xeon), summing to 88 s.", "Our DFT code, r²SCAN+rVV10 relaxation, 3 runs (7 atoms): from 13 s (96 k-points, 6 steps) to 23 s (160 k-points, 4 steps) on 16 vCPUs (Intel Xeon), summing to 57 s.", "Our DFT code, r²SCAN+rVV10 single point with band energies (7 atoms, 135 k-points, bands at 158 k-points): 9 s on 16 vCPUs (Intel Xeon).", "Our DFT code, r²SCAN+rVV10 single point with band energies (7 atoms, 135 k-points, bands at 17 k-points): 16 s on 4 vCPUs (Intel Xeon).", "Our DFT code, r²SCAN+rVV10+SOC single point with band energies, 2 runs (7 atoms, 60 k-points): 10 s (with a search for the band edges over many further k-points) and 14 s (bands at 12 k-points) on 16 vCPUs (Intel Xeon).", "Together these used 32 vCPU-minutes."]}}